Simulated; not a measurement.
{"material": "amorphous Ta₄₄Zr₃₃Al₂₃ oxide", "nominal_atomic_percent": {"Al": 7.41, "O": 67.79, "Ta": 14.17, "Zr": 10.63}, "how_its_cells_were_made": "The learned potential PET-MAD-S 1.6 cooled 6 melts of about 102 atoms (starting temperature 4000 to 4500 K) at 89 to 98 K/ps, with its pressure corrected to DFT's, to 45% of their starting temperature, and then to 300 K in a few ps. VASP, in r²SCAN+rVV10 without spin, then relaxed each glass's atoms and volume at 0 K. Springs kept the hot anions from pairing. So fast a quench leaves more disorder than a real glass has, and the composition may really crystallise or unmix.", "cell": "Number 2 of 6. One cell's values scatter about the glass's.", "atoms_in_the_cell": {"Al": 7, "O": 70, "Ta": 15, "Zr": 11}, "structure": {"method": "A learned potential's quench, last relaxed in r²SCAN+rVV10 by our DFT code.", "cubic_cell_side_angstrom": 10.905, "positions_angstrom": {"Al": [[3.51, 6.78, 6.98], [9.87, 0.36, 4.93], [6.64, 6.42, 1.56], [5.47, 10.54, 7.49], [1.8, 1.41, 5.95], [4.01, 5.27, 0.58], [5.75, 4.57, 6.12]], "O": [[6.38, 10.1, 1.42], [8.5, 10.23, 0.25], [1.46, 2.0, 1.61], [0.74, 1.59, 9.92], [4.31, 1.13, 0.78], [10.8, 3.94, 0.34], [9.78, 10.2, 6.32], [4.11, 6.72, 10.56], [1.75, 8.76, 5.2], [10.05, 7.68, 4.27], [9.79, 7.98, 0.73], [10.59, 9.83, 9.18], [7.78, 9.23, 4.11], [4.56, 8.94, 3.33], [2.11, 4.69, 9.74], [2.31, 10.05, 9.8], [2.04, 3.82, 4.45], [6.81, 2.67, 0.85], [4.8, 9.41, 10.61], [4.92, 5.85, 7.54], [6.61, 0.94, 6.99], [8.93, 0.81, 8.92], [6.44, 0.59, 9.84], [5.06, 5.72, 1.97], [6.63, 3.33, 5.09], [9.5, 1.64, 0.81], [0.93, 9.12, 2.89], [8.5, 7.71, 6.71], [8.66, 3.47, 2.83], [6.97, 7.0, 3.15], [0.35, 10.33, 0.82], [2.89, 6.49, 3.66], [2.85, 10.83, 3.02], [8.31, 8.54, 9.2], [4.41, 2.88, 3.58], [4.72, 4.07, 10.46], [4.07, 0.4, 8.19], [8.53, 5.42, 4.7], [1.89, 2.85, 7.01], [5.86, 2.78, 8.81], [8.04, 5.57, 0.85], [1.47, 0.25, 7.23], [3.34, 1.01, 5.3], [0.2, 7.71, 7.55], [6.87, 7.75, 0.34], [8.38, 3.43, 9.59], [5.12, 10.3, 5.81], [6.02, 0.69, 3.54], [2.77, 8.77, 1.09], [8.48, 2.97, 7.05], [7.48, 6.11, 9.13], [10.78, 4.82, 7.62], [2.79, 4.33, 1.48], [2.42, 5.38, 7.2], [0.77, 6.75, 2.19], [10.0, 6.07, 9.58], [1.39, 7.47, 10.39], [2.84, 7.66, 8.34], [7.22, 5.16, 6.94], [4.72, 5.19, 4.77], [4.02, 7.86, 5.75], [4.6, 3.29, 6.65], [0.77, 6.02, 5.3], [8.5, 1.44, 4.69], [0.63, 0.98, 4.71], [6.02, 9.1, 8.37], [10.37, 3.43, 5.3], [3.09, 2.36, 9.61], [6.42, 7.18, 5.57], [9.8, 10.83, 3.19]], "Ta": [[9.81, 8.97, 7.7], [10.04, 0.31, 10.46], [5.42, 2.24, 10.67], [3.26, 8.32, 10.13], [1.1, 7.42, 4.06], [8.51, 3.44, 4.67], [1.51, 3.13, 0.12], [8.25, 7.35, 4.67], [0.73, 8.3, 1.16], [8.65, 7.01, 10.52], [3.44, 4.39, 3.42], [7.56, 1.93, 8.29], [2.33, 0.66, 8.81], [0.93, 4.31, 6.04], [6.82, 9.65, 10.42]], "Zr": [[4.29, 10.21, 1.68], [3.76, 3.89, 8.34], [1.07, 6.23, 8.75], [5.0, 7.1, 4.07], [8.77, 4.76, 8.16], [7.72, 10.74, 2.94], [0.88, 0.35, 2.66], [8.78, 3.48, 0.82], [6.67, 7.19, 7.62], [5.3, 1.62, 5.11], [3.44, 9.81, 4.84]]}}, "density": {"method": "The volume that VASP's r²SCAN+rVV10 gave after the learned potential's quench.", "known_error": "It was 4% from the measured density (root mean square) in 45 oxide glasses and dense films.", "g_per_cm3": 6.44}, "thermal_conductivity": {"method": "Calculated by the harmonic theory of Allen and Feldman, in r²SCAN+rVV10 without spin, by our plane-wave PAW DFT code. That relaxed the cell's atoms again at its volume, to 0.003 eV/Å, and found its force constants by perturbation theory, at 500 eV and Γ. They were interpolated to 4×4×4 wavevectors, with the long-ranged forces of the Born charges. A mode's diffusivity sums its couplings to the others by the heat flux, and we gave that sum's delta function a Gaussian's standard deviation of 1.1 meV, which is four spacings of the lower half of the modes. The modes have Bose–Einstein statistics, and the structure is frozen at every temperature. Anharmonicity, the long free paths of sound waves, any electrons' heat and a film's interfaces are left out.", "known_error": "It usually reads low, and it failed its check on films. For about 55 bulk oxide glasses at room temperature, it gave a median 0.8 of the measured value, and 0.65 to 1.1 for eight in ten. About a quarter of those were measured as diffusivities, which we multiplied by our own heat capacities. For 19 oxide and nitride films the median was 0.8 too, but that range was 0.5 to 1.6, and it predicted the changes between one laboratory's films no better than assuming none. In–Zn and In–Ga–Zn oxides read 0.45 to 0.75, and no oxide of Hf or Zr could be checked. Other temperatures are nearly unchecked, and the cold values can be much lower still, as Si₃N₄'s was at 100 K.", "at_300_k_w_per_m_k": 0.892, "along_x_y_and_z_at_300_k_w_per_m_k": [0.963, 0.91, 0.802], "by_temperature_w_per_m_k": {"100 K": 0.433, "150 K": 0.605, "200 K": 0.731, "250 K": 0.824, "300 K": 0.892, "400 K": 0.98, "500 K": 1.03, "600 K": 1.06}}, "dielectric_response": {"method": "Perturbation theory in r²SCAN+rVV10 by our DFT code, on a shifted 2×2×2 mesh, with the ions' part from the harmonic modes at Γ. One soft mode can dominate that part in a cell.", "known_error": "These weren't themselves checked against measurements. In 356 oxide cells both constants were a median 2% above those of a method in VASP, whose static constant erred by about 25% against measured oxides. That one was 1.6 to 1.8 times too high for five of nine films with much La or Zr, and only 0.4 to 0.6 of the four highest measured constants, those of Nb₂O₅, SrTa₂O₆, LaLuO₃ and a bismuth borate.", "electronic_dielectric_constant": 4.31, "static_dielectric_constant": 25.2, "mean_born_charges_e": {"Al": 3.1, "O": -2.48, "Ta": 6.19, "Zr": 5.34}}, "run_times": ["r²SCAN+rVV10 relaxation, perturbation theory with a field and Allen–Feldman sums in our DFT code (103 atoms): 538 s on 16 vCPUs (AMD EPYC)."]}